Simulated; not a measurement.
{"formula": "CaCo4Sn12", "space_group": "Im-3", "property": "Bader charges", "method": {"name": "r²SCAN, with Bader's analysis of the density", "program": "our DFT code", "known_error": "In our tests on over 100 crystals, our DFT code's and VASP's mean charges of an element differed by 0.01 e in the median, and by about 0.3 e at most, in perchlorates, where our DFT code's match a calculation with all the electrons."}, "notes": ["A Bader charge is not an oxidation state: in a salt it's usually smaller, and in an alloy it also counts how the atoms share the space.", "Our own script averages the atoms' charges, and gives any maximum of the density on a bond between two like atoms of a non-metal or metalloid to those atoms.", "Electrons between the atoms, as in an electride, count as an atom's unless the density has a maximum there.", "The values leave out spin–orbit coupling.", "The remaining notes are on the crystal's structure and ground state.", "r²SCAN puts the magnetic metals Cr, Fe and Co too low in energy beside many of their compounds, so one that has been made can seem unstable, most of all where that element is among its competing phases. r²SCAN puts grey tin, the reference for Sn, about 0.1 eV per atom too far below white tin, the metal (against the real difference in Mehl et al., arXiv:2010.07168). So a metal's formation energy can be about 0.1 eV too high for each Sn atom, as our fit to measured intermetallics also finds, with a wide scatter. That changes its energy above the hull only where elemental Sn is a competing phase.", "r²SCAN can give a metal moments that are too large, or that the real one lacks, and can choose the wrong order."], "caution": "The crystal's structure or ground state is in some doubt; see the notes after the results.", "structure": {"cell": {"a": 9.189}, "sites": [["Ca", "2a", 0, 0, 0], ["Co", "8c", 0.25, 0.25, 0.25], ["Sn", "24g", 0, 0.1699, 0.3316]], "relaxed_in": "r²SCAN", "starting_structure": "a calculated one from the Alexandria database"}, "values": {"mean_charges_e": {"Ca": 1.36, "Co": -0.54, "Sn": 0.07}, "mean_basin_volumes_Å3": {"Ca": 15.2, "Co": 15.4, "Sn": 25.9}}, "ground_state": {"method": "r²SCAN", "program": "our DFT code", "energy_above_hull_meV_per_atom": 141, "magnetic_order": "antiferromagnetic", "kind_of_order_is_decided_in_this_method": false}, "notes_on_the_results": {"notes": ["The remaining notes are on the crystal's structure and ground state.", "The magnetic order is undecided, since the lowest states are too close to rank with confidence."]}, "run_times": {"this_property": ["Our DFT code, r²SCAN single point with Bader charges (34 atoms, 128 k-points, spin-polarised): 3.7 min on 16 vCPUs (Intel Xeon)."]}}